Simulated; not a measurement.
{"material": "LaAlO₃/NaNbO₃ on LSAT(001)", "family": "junctions of perovskite oxides", "design": {"substrate": "LSAT", "face": "001", "first": "LaAlO3", "second": "NaNbO3"}, "junction": "LaAlO₃/NaNbO₃ on LSAT(001)", "structure": "perovskite", "substrate": "LSAT", "face": "(001)", "method": {"program": "dft", "version": "0.2.0 for most permittivities and relaxations of superlattices", "settings": "PAW at 520 eV. Each layer is relaxed in r²SCAN as a strained bulk crystal. Its band edges are those of a dielectric-dependent hybrid, which is PBE0 with its share of exact exchange set once to the inverse of the layer's electronic permittivity in r²SCAN. r²SCAN adds the shifts from a finer k-mesh and from spin–orbit coupling. The potentials at the atoms of an r²SCAN superlattice line up the two layers, whose middles are held while the interfaces relax, and the barriers are the mean of its two interfaces'."}, "check_against_measurements": {"summary": "The barrier for holes was compared with five measured junctions (Schafranek et al., 2011; Treske et al., 2015; Baniecki et al., 2017; Kim et al., 2019; Hoffmann et al., 2026), which are too few for a verdict. Two of the five are photoemission values that their authors think 0.3 and 0.4 eV too small, and two more junctions were left out since laboratories disagree. Its mean error was 0.58 eV in a value, more than the measured values' mean size of 0.34 eV, and 0.43 eV in a change between two junctions, which beats predicting no change (0.73 eV) only through one of the five. Two barriers calculated as 1.1 eV were measured as 0.16 and 0.30 eV, and one calculated as −0.54 eV as 0.15 eV. HSE06, which hadn't been chosen beforehand, did better on the same five, with 0.37 eV in a value and 0.16 eV in a change. The barrier for electrons did worse than predicting no change, with a mean error of 1.2 eV on six junctions, whose values were derived from valence offsets and gaps, or from tunnelling fits that their authors call underestimates (Kim et al., 2017 and 2019; Cho et al., 2021). Alloys and the gaps are unchecked.", "properties": {"barrier for holes": {"bar": "missed, with too few cases, an error in a change of 0.43 eV, against a bar of 0.35 and 0.73 for predicting no change, and an error in a value of 0.58 eV, against a bar of 0.17", "least_change_taken_as_resolved": "0.75 eV"}}, "failed": {"barrier for electrons": "an error in a change of 0.83 eV, against a bar of 0.13 and 0.27 for predicting no change"}}, "warnings": "An alloy is one small ordered cell, the interfaces are undoped, and the atoms don't vibrate. Whether a layer could be grown, or would relax its strain, separate or take another structure, is untested. Each bulk layer keeps a centre of inversion, so a ferroelectric is calculated unpolarised. The superlattice's free planes can polarise. In five junctions with a titanate, barring their moves in the plane changed the r²SCAN line-up by up to 0.05 eV. Relaxed in the DFT code's r²SCAN, eleven alloys' lattice constants lay from 0.1% below to 0.8% above the interpolated ones, so an alloy's strains can be out by that much. Two B cations in equal amounts are in rock-salt order, whose gap may be far from a random alloy's. The layers share an AO plane at one interface and a BO₂ plane at the other, and the barriers are the mean of the two. Those planes leave no charge even where the cations' valences differ, so any electron gas is left out.", "definitions": "The barrier for electrons is the second layer's conduction edge less the first's, and that for holes is the first's valence edge less the second's. Of the four methods, the last is the result, and the only one that the check against measurements speaks of. The substrate only sets the lattice in the plane. Strain is positive under tension, against a lattice that in an alloy is interpolated linearly between calculated ones.", "barriers_from_the_first_layer_into_the_second_eV": {"r²SCAN": {"electrons": -2.029, "holes": 0.531}, "HSE06": {"electrons": -1.945, "holes": 0.461}, "dielectric-dependent hybrid": {"electrons": -2.067, "holes": 0.181}, "that hybrid with spin–orbit coupling": {"electrons": -2.094, "holes": 0.184}}, "calculated_alignment": "staggered (type II)", "layers": [{"material": "LaAlO₃", "is_an_ordered_model_of_an_alloy": false, "strains_along_the_cell_vectors_in_the_plane_percent": [1.86, 1.86], "principal_strains_in_the_plane_percent": [1.86, 1.86], "strain_along_the_growth_percent": -1.51, "mean_bonds_A": {"Al–O": 1.919}, "mean_B_O_B_angles_degrees": {"in the plane": 170.5, "across the plane": 165.8}, "electronic_permittivity_r2scan": 4.39, "share_of_exact_exchange": 0.228, "orbitals_of_the_edges_r2scan": {"valence": {"O 2p": 0.943, "La 5p": 0.005, "La 5d": 0.046}, "conduction": {"O 2s": 0.054, "O 2p": 0.026, "La 5d": 0.884, "La 4f": 0.033}}, "gap_eV": {"r²SCAN": 3.996, "HSE06": 4.895, "dielectric-dependent hybrid": 5.447, "that hybrid with spin–orbit coupling": 5.449}, "structure_before_relaxing_A": {"symbols": ["O", "O", "O", "O", "O", "O", "O", "O", "O", "O", "O", "O", "Al", "Al", "Al", "Al", "La", "La", "La", "La"], "cell": [[5.463, 0.0, 0.0], [0.0, 5.463, 0.0], [0.0, 0.0, 7.500398]], "positions": [[1.229175, 1.502325, -0.187521], [3.960675, 1.229175, 0.187521], [1.502325, 4.233825, -0.187521], [4.233825, 3.960675, 0.187521], [0.273135, 0.0, 1.875099], [2.458365, 2.7315, 1.875099], [1.229175, 1.502325, 3.937719], [3.960675, 1.229175, 3.562678], [1.502325, 4.233825, 3.937719], [4.233825, 3.960675, 3.562678], [-0.273135, 0.0, 5.625298], [3.004635, 2.7315, 5.625298], [0.0, 0.0, 0.0], [2.7315, 2.7315, 0.0], [0.0, 0.0, 3.750199], [2.7315, 2.7315, 3.750199], [2.7315, 0.0, 1.875099], [0.0, 2.7315, 1.875099], [2.7315, 0.0, 5.625298], [0.0, 2.7315, 5.625298]]}, "structure_after_relaxing_A": {"symbols": ["O", "O", "O", "O", "O", "O", "O", "O", "O", "O", "O", "O", "Al", "Al", "Al", "Al", "La", "La", "La", "La"], "cell": [[5.463, 0.0, 0.0], [0.0, 5.463, 0.0], [0.0, 0.0, 7.469454]], "positions": [[1.365302, 1.366309, 7.308407], [4.096802, 1.365191, 0.161047], [1.366198, 4.097809, 7.308407], [4.097698, 4.096691, 0.161047], [0.232575, 0.000103, 1.867364], [2.498925, 2.731603, 1.867364], [1.365302, 1.366309, 3.895774], [4.096802, 1.365191, 3.57368], [1.366198, 4.097809, 3.895774], [4.097698, 4.096691, 3.57368], [5.230425, -0.000103, 5.602091], [2.964075, 2.731397, 5.602091], [0.0, 0.0, 0.0], [2.7315, 2.7315, 0.0], [0.0, 0.0, 3.734727], [2.7315, 2.7315, 3.734727], [2.729962, -0.000372, 1.867364], [0.001538, 2.731128, 1.867364], [2.733038, 0.000372, 5.602091], [-0.001538, 2.731872, 5.602091]]}}, {"material": "NaNbO₃", "is_an_ordered_model_of_an_alloy": false, "strains_along_the_cell_vectors_in_the_plane_percent": [-0.53, -0.53], "principal_strains_in_the_plane_percent": [-0.53, -0.53], "strain_along_the_growth_percent": 0.37, "mean_bonds_A": {"Nb–O": 1.981}, "mean_B_O_B_angles_degrees": {"in the plane": 154.8, "across the plane": 158.0}, "electronic_permittivity_r2scan": 5.56, "share_of_exact_exchange": 0.18, "orbitals_of_the_edges_r2scan": {"valence": {"O 2p": 0.995}, "conduction": {"O 2p": 0.021, "Nb 4d": 0.978}}, "gap_eV": {"r²SCAN": 2.498, "HSE06": 3.411, "dielectric-dependent hybrid": 3.561, "that hybrid with spin–orbit coupling": 3.539}, "structure_before_relaxing_A": {"symbols": ["O", "O", "O", "O", "O", "O", "O", "O", "O", "O", "O", "O", "Nb", "Nb", "Nb", "Nb", "Na", "Na", "Na", "Na"], "cell": [[5.463, 0.0, 0.0], [0.0, 5.463, 0.0], [0.0, 0.0, 7.791712]], "positions": [[1.229175, 1.502325, -0.194789], [3.960675, 1.229175, 0.194789], [1.502325, 4.233825, -0.194789], [4.233825, 3.960675, 0.194789], [0.273155, 0.0, 1.947928], [2.458345, 2.7315, 1.947928], [1.229175, 1.502325, 4.090645], [3.960675, 1.229175, 3.701067], [1.502325, 4.233825, 4.090645], [4.233825, 3.960675, 3.701067], [-0.273155, 0.0, 5.843784], [3.004655, 2.7315, 5.843784], [0.0, 0.0, 0.0], [2.7315, 2.7315, 0.0], [0.0, 0.0, 3.895856], [2.7315, 2.7315, 3.895856], [2.7315, 0.0, 1.947928], [0.0, 2.7315, 1.947928], [2.7315, 0.0, 5.843784], [0.0, 2.7315, 5.843784]]}, "structure_after_relaxing_A": {"symbols": ["O", "O", "O", "O", "O", "O", "O", "O", "O", "O", "O", "O", "Nb", "Nb", "Nb", "Nb", "Na", "Na", "Na", "Na"], "cell": [[5.463, 0.0, 0.0], [0.0, 5.463, 0.0], [0.0, 0.0, 7.795958]], "positions": [[1.125893, 1.60294, 7.526317], [3.857393, 1.12856, 0.269641], [1.605607, 4.33444, 7.526317], [4.337107, 3.86006, 0.269641], [0.368782, 0.083429, 1.948989], [2.362718, 2.814929, 1.948989], [1.125893, 1.60294, 4.16762], [3.857393, 1.12856, 3.628338], [1.605607, 4.33444, 4.16762], [4.337107, 3.86006, 3.628338], [5.094218, -0.083429, 5.846968], [3.100282, 2.648071, 5.846968], [0.0, -0.0, 0.0], [2.7315, 2.7315, 0.0], [0.0, -0.0, 3.897979], [2.7315, 2.7315, 3.897979], [2.743515, -0.14374, 1.948989], [-0.012015, 2.58776, 1.948989], [2.719485, 0.14374, 5.846968], [0.012015, 2.87524, 5.846968]]}}], "superlattice": {"thicknesses_A": {"LaAlO₃": 20.5, "NaNbO₃": 25.3}, "atoms_held": [1, 3, 6, 8, 11, 14, 17, 20, 23, 26, 29, 31, 34, 36, 39, 42, 45, 48, 51, 53, 56, 59, 63, 66, 70, 73, 76, 79, 82, 85, 89, 92, 95, 98, 102, 105, 108, 111, 115, 118], "structure_before_relaxing_A": {"symbols": ["O", "O", "O", "O", "O", "O", "O", "O", "O", "O", "O", "O", "O", "O", "O", "O", "O", "O", "O", "O", "O", "O", "O", "O", "O", "O", "O", "O", "O", "O", "O", "O", "O", "Al", "Al", "Al", "Al", "Al", "Al", "Al", "Al", "Al", "Al", "Al", "La", "La", "La", "La", "La", "La", "La", "La", "La", "La", "La", "O", "O", "O", "O", "O", "O", "O", "O", "O", "O", "O", "O", "O", "O", "O", "O", "O", "O", "O", "O", "O", "O", "O", "O", "O", "O", "O", "O", "O", "O", "O", "O", "O", "O", "O", "O", "O", "O", "O", "Nb", "Nb", "Nb", "Nb", "Nb", "Nb", "Nb", "Nb", "Nb", "Nb", "Nb", "Nb", "Nb", "Na", "Na", "Na", "Na", "Na", "Na", "Na", "Na", "Na", "Na", "Na", "Na", "Na"], "cell": [[5.463, 0.0, 0.0], [0.0, 5.463, 0.0], [0.0, 0.0, 45.877862]], "positions": [[1.365302, 1.366309, 45.716815], [1.365302, 1.366309, 7.308407], [1.365302, 1.366309, 14.777861], [4.096802, 1.365191, 7.630501], [4.096802, 1.365191, 15.099955], [1.366198, 4.097809, 45.716815], [1.366198, 4.097809, 7.308407], [1.366198, 4.097809, 14.777861], [4.097698, 4.096691, 7.630501], [4.097698, 4.096691, 15.099955], [0.232575, 0.000103, 1.867364], [0.232575, 0.000103, 9.336818], [0.232575, 0.000103, 16.806272], [2.498925, 2.731603, 1.867364], [2.498925, 2.731603, 9.336818], [2.498925, 2.731603, 16.806272], [1.365302, 1.366309, 3.895774], [1.365302, 1.366309, 11.365228], [1.365302, 1.366309, 18.834682], [4.096802, 1.365191, 3.57368], [4.096802, 1.365191, 11.043134], [4.096802, 1.365191, 18.512588], [1.366198, 4.097809, 3.895774], [1.366198, 4.097809, 11.365228], [1.366198, 4.097809, 18.834682], [4.097698, 4.096691, 3.57368], [4.097698, 4.096691, 11.043134], [4.097698, 4.096691, 18.512588], [5.230425, 5.462897, 5.602091], [5.230425, 5.462897, 13.071545], [2.964075, 2.731397, 5.602091], [2.964075, 2.731397, 13.071545], [2.964075, 2.731397, 20.540999], [0.0, 0.0, -0.0], [0.0, 0.0, 7.469454], [0.0, 0.0, 14.938908], [2.7315, 2.7315, 7.469454], [2.7315, 2.7315, 14.938908], [0.0, 0.0, 3.734727], [0.0, 0.0, 11.204181], [0.0, 0.0, 18.673635], [2.7315, 2.7315, 3.734727], [2.7315, 2.7315, 11.204181], [2.7315, 2.7315, 18.673635], [2.729962, 5.462628, 1.867364], [2.729962, 5.462628, 9.336818], [2.729962, 5.462628, 16.806272], [0.001538, 2.731128, 1.867364], [0.001538, 2.731128, 9.336818], [0.001538, 2.731128, 16.806272], [2.733038, 0.000372, 5.602091], [2.733038, 0.000372, 13.071545], [5.461462, 2.731872, 5.602091], [5.461462, 2.731872, 13.071545], [5.461462, 2.731872, 20.540999], [1.125893, 1.60294, 22.220347], [1.125893, 1.60294, 30.016305], [1.125893, 1.60294, 37.812263], [3.857393, 1.12856, 22.759629], [3.857393, 1.12856, 30.555587], [3.857393, 1.12856, 38.351545], [3.857393, 1.12856, 0.269641], [1.605607, 4.33444, 22.220347], [1.605607, 4.33444, 30.016305], [1.605607, 4.33444, 37.812263], [4.337107, 3.86006, 22.759629], [4.337107, 3.86006, 30.555587], [4.337107, 3.86006, 38.351545], [4.337107, 3.86006, 0.269641], [0.368782, 0.083429, 24.438977], [0.368782, 0.083429, 32.234935], [0.368782, 0.083429, 40.030893], [2.362718, 2.814929, 24.438977], [2.362718, 2.814929, 32.234935], [2.362718, 2.814929, 40.030893], [1.125893, 1.60294, 26.657608], [1.125893, 1.60294, 34.453566], [1.125893, 1.60294, 42.249524], [3.857393, 1.12856, 26.118326], [3.857393, 1.12856, 33.914284], [3.857393, 1.12856, 41.710242], [1.605607, 4.33444, 26.657608], [1.605607, 4.33444, 34.453566], [1.605607, 4.33444, 42.249524], [4.337107, 3.86006, 26.118326], [4.337107, 3.86006, 33.914284], [4.337107, 3.86006, 41.710242], [5.094218, 5.379571, 20.540998], [5.094218, 5.379571, 28.336956], [5.094218, 5.379571, 36.132914], [5.094218, 5.379571, 43.928872], [3.100282, 2.648071, 28.336956], [3.100282, 2.648071, 36.132914], [3.100282, 2.648071, 43.928872], [0.0, 0.0, 22.489988], [0.0, 0.0, 30.285946], [0.0, 0.0, 38.081904], [2.7315, 2.7315, 22.489988], [2.7315, 2.7315, 30.285946], [2.7315, 2.7315, 38.081904], [2.7315, 2.7315, 0.0], [0.0, 0.0, 26.387967], [0.0, 0.0, 34.183925], [0.0, 0.0, 41.979883], [2.7315, 2.7315, 26.387967], [2.7315, 2.7315, 34.183925], [2.7315, 2.7315, 41.979883], [2.743515, 5.31926, 24.438977], [2.743515, 5.31926, 32.234935], [2.743515, 5.31926, 40.030893], [5.450985, 2.58776, 24.438977], [5.450985, 2.58776, 32.234935], [5.450985, 2.58776, 40.030893], [2.719485, 0.14374, 20.540998], [2.719485, 0.14374, 28.336956], [2.719485, 0.14374, 36.132914], [2.719485, 0.14374, 43.928872], [0.012015, 2.87524, 28.336956], [0.012015, 2.87524, 36.132914], [0.012015, 2.87524, 43.928872]]}, "structure_after_relaxing_A": {"symbols": ["O", "O", "O", "O", "O", "O", "O", "O", "O", "O", "O", "O", "O", "O", "O", "O", "O", "O", "O", "O", "O", "O", "O", "O", "O", "O", "O", "O", "O", "O", "O", "O", "O", "Al", "Al", "Al", "Al", "Al", "Al", "Al", "Al", "Al", "Al", "Al", "La", "La", "La", "La", "La", "La", "La", "La", "La", "La", "La", "O", "O", "O", "O", "O", "O", "O", "O", "O", "O", "O", "O", "O", "O", "O", "O", "O", "O", "O", "O", "O", "O", "O", "O", "O", "O", "O", "O", "O", "O", "O", "O", "O", "O", "O", "O", "O", "O", "O", "Nb", "Nb", "Nb", "Nb", "Nb", "Nb", "Nb", "Nb", "Nb", "Nb", "Nb", "Nb", "Nb", "Na", "Na", "Na", "Na", "Na", "Na", "Na", "Na", "Na", "Na", "Na", "Na", "Na"], "cell": [[5.463, 0.0, 0.0], [0.0, 5.463, 0.0], [0.0, 0.0, 45.877862]], "positions": [[1.324136, 1.353204, 45.715254], [1.365302, 1.366309, 7.308407], [1.356416, 1.371796, 14.779001], [4.096802, 1.365191, 7.630501], [4.087546, 1.35594, 15.09157], [1.352971, 4.129339, 45.717722], [1.366198, 4.097809, 7.308407], [1.366123, 4.097883, 14.760919], [4.097698, 4.096691, 7.630501], [4.096951, 4.094274, 15.076693], [0.263115, -0.002126, 1.872924], [0.232575, 0.000103, 9.336818], [0.219214, -0.029195, 16.790502], [2.470939, 2.725825, 1.913978], [2.498925, 2.731603, 9.336818], [2.516256, 2.752332, 16.790815], [1.365549, 1.360553, 3.922561], [1.365302, 1.366309, 11.365228], [1.347463, 1.374349, 18.765612], [4.094479, 1.36505, 3.576495], [4.096802, 1.365191, 11.043134], [4.135655, 1.401634, 18.486176], [1.361518, 4.091427, 3.92147], [1.366198, 4.097809, 11.365228], [1.331398, 4.060881, 18.81213], [4.0909, 4.094032, 3.575528], [4.097698, 4.096691, 11.043134], [4.109241, 4.077106, 18.531411], [5.221803, 5.460858, 5.605798], [5.230425, 5.462897, 13.071545], [2.969013, 2.730127, 5.613299], [2.964075, 2.731397, 13.071545], [2.93653, 2.637662, 20.57795], [-0.023331, -0.0038, -0.063203], [0.0, 0.0, 7.469454], [-0.004605, -0.003993, 14.93268], [2.7315, 2.7315, 7.469454], [2.735039, 2.732806, 14.932876], [0.001077, -0.004075, 3.741666], [0.0, 0.0, 11.204181], [0.006425, 0.000351, 18.647161], [2.723749, 2.727877, 3.772228], [2.7315, 2.7315, 11.204181], [2.724536, 2.719908, 18.647589], [2.715081, 5.457063, 1.891489], [2.729962, 5.462628, 9.336818], [2.733542, 5.457154, 16.848377], [-0.015565, 2.722387, 1.891798], [0.001538, 2.731128, 9.336818], [0.010269, 2.733075, 16.758235], [2.733373, -0.001923, 5.619761], [2.733038, 0.000372, 13.071545], [5.460513, 2.729628, 5.620361], [5.461462, 2.731872, 13.071545], [5.46377, 2.727012, 20.310996], [1.01976, 1.694773, 22.344998], [1.125893, 1.60294, 30.016305], [1.133718, 1.610877, 37.797835], [3.803975, 1.088055, 22.779996], [3.857393, 1.12856, 30.555587], [3.853563, 1.134886, 38.361373], [4.100689, 1.330767, 0.250328], [1.622328, 4.36673, 22.22459], [1.605607, 4.33444, 30.016305], [1.631332, 4.355889, 37.801057], [4.387637, 3.79301, 22.644551], [4.337107, 3.86006, 30.555587], [4.354276, 3.835805, 38.359193], [4.121046, 4.100346, 0.252412], [0.354054, 0.051795, 24.446896], [0.368782, 0.083429, 32.234935], [0.363886, 0.104019, 40.025244], [2.407053, 2.87361, 24.452656], [2.362718, 2.814929, 32.234935], [2.327994, 2.845377, 40.006684], [1.132538, 1.612233, 26.63727], [1.125893, 1.60294, 34.453566], [1.096939, 1.653088, 42.227966], [3.85867, 1.113272, 26.113927], [3.857393, 1.12856, 33.914284], [3.84293, 1.15884, 41.700543], [1.645348, 4.36503, 26.675768], [1.605607, 4.33444, 34.453566], [1.625457, 4.375953, 42.231094], [4.385572, 3.816432, 26.145087], [4.337107, 3.86006, 33.914284], [4.324929, 3.886133, 41.70688], [5.209339, 5.503594, 20.5726], [5.099742, 5.390037, 28.335154], [5.094218, 5.379571, 36.132914], [5.144828, 5.427189, 43.95276], [3.108766, 2.634305, 28.338891], [3.100282, 2.648071, 36.132914], [3.092637, 2.704127, 43.880741], [0.050528, -0.075219, 22.484929], [0.0, 0.0, 30.285946], [-0.094518, -0.028795, 38.156347], [2.745133, 2.629485, 22.51359], [2.7315, 2.7315, 30.285946], [2.631273, 2.744839, 38.013028], [2.700493, 2.72978, -0.171031], [-0.112737, -0.030762, 26.375016], [0.0, 0.0, 34.183925], [-0.005154, -0.100612, 42.081727], [2.627973, 2.758869, 26.425659], [2.7315, 2.7315, 34.183925], [2.670508, 2.6428, 41.865281], [2.693276, 5.301839, 24.478425], [2.743515, 5.31926, 32.234935], [2.708797, 5.296962, 40.032065], [5.433073, 2.540846, 24.459712], [5.450985, 2.58776, 32.234935], [5.386713, 2.521845, 40.043862], [2.75999, -0.02084, 20.294532], [2.690798, 0.169642, 28.361738], [2.719485, 0.14374, 36.132914], [2.72777, 0.031929, 43.953368], [-0.023277, 2.854981, 28.350331], [0.012015, 2.87524, 36.132914], [-0.024289, 2.743894, 43.961577]]}}, "run_times": ["r²SCAN relaxation of a strained layer in the DFT code, 4 runs (20 atoms): 20 to 30 s each on 16 vCPUs (AMD EPYC).", "r²SCAN bands and permittivity of a strained layer in the DFT code, 2 runs (20 atoms): 59 to 117 s each on 16 vCPUs (AMD EPYC, Intel Xeon).", "r²SCAN, HSE06, dielectric-dependent hybrid and spin–orbit levels of a strained layer in the DFT code, 2 runs (20 atoms): 69 to 139 s each on 16 vCPUs (AMD EPYC, Intel Xeon).", "r²SCAN relaxation of the superlattice (120 atoms): 297 s on 16 vCPUs (Intel Xeon)."]}